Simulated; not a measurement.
{"formula": "CoPtSnO6", "space_group": "P4_2nm", "property": "magnetic ground state among collinear orders", "method": {"name": "r²SCAN+U (U = 2.3 eV on Co)", "program": "dft", "known_error": "On oxides and halides with a U in our tests, it told rightly whether a magnet has a net moment or is an antiferromagnet in 158 of 184, missed measured ordered moments by 0.3 μB on average, and gave an order to 10 of 11 that really have none. Its competing phases and elements may have used one too. Put on one zero, their energies agreed within 0.13 meV per atom in nine of ten, but about one magnetic run in fifty ended in another state."}, "notes": ["The moments are spins alone, and a site's is that within a sphere whose radius is about 0.4 of its atom's shortest bond.", "A label such as O1 counts that element's sites, in the structure's order.", "The values with spin–orbit coupling rest on a further run, with no atom moved and the spins started along c. All the others leave it out."], "caution": "Some of these results are doubtful; see the notes after them.", "structure": {"cell": {"a": 4.582, "c": 9.461}, "sites": [["Co", "2a", 0, 0, 0], ["Pt", "2a", 0, 0, 0.3317], ["Sn", "2a", 0, 0, 0.6647], ["O", "4c", 0.1868, 0.1868, 0.1658], ["O", "4c", 0.1986, 0.1986, 0.4926], ["O", "4c", 0.2007, 0.2007, 0.8343]], "relaxed_in": "r²SCAN+U (U = 2.3 eV on Co)", "starting_structure": "a calculated one from the Alexandria database"}, "values": {"magnetic_order": "antiferromagnetic", "kind_of_order_is_decided_in_this_method": false, "net_moment_μB_per_formula_unit": 0.0, "site_moments_μB": {"Co": [2.99, -2.99], "Pt": [0.22, -0.22], "O1": [0.1, -0.1], "O2": [0.14, -0.14], "O3": [0.23, -0.23]}, "with_spin_orbit": {"sizes_of_spin_moments_μB": {"Co": 2.99, "Pt": 0.2, "O": {"from": 0.1, "to": 0.21}}}, "without_it_on_the_same_k_points": {"sizes_of_spin_moments_μB": {"Co": 2.99, "Pt": 0.22, "O": {"from": 0.1, "to": 0.23}}}, "list_of_orders": [{"order": "the ground state's order (spins opposed in all of the Co–Co pairs at 4.58 Å and half at 5.73 Å)", "energy_meV_per_magnetic_atom": -22}, {"order": "spins opposed in none of the Co–Co pairs at 4.58 Å and all at 5.73 Å", "energy_meV_per_magnetic_atom": -1.8}, {"order": "parallel spins", "energy_meV_per_magnetic_atom": 0}, {"order": "parallel spins with the moments on Pt reversed", "energy_meV_per_magnetic_atom": 44}]}, "ground_state": {"method": "r²SCAN+U", "program": "dft", "energy_above_hull_meV_per_atom": 83}, "notes_on_the_results": {"notes": ["By their coarse meshes of k-points, the list's energies can be several meV off.", "The magnetic order is undecided, since the lowest states are too close to rank with confidence. One of them has a net moment of 1.0 μB per formula unit, and the values are for another. Spins are opposed in all of the Co–Co pairs at 4.58 Å and in half at 5.73 Å. The spins form (111) layers 1.5 Å apart, two up and two down.", "This is the lowest state found from 28 collinear starts. The list's distances and energies, per Co, are from rougher runs with fewer k-points, on one structure close to the final one. With the two compared states relaxed and with the full k-points, this state lies 3.5 meV per Co below parallel spins. The list leaves out further states, from +16.1 up.", "The electrons with a U may settle in several states, and this is the lowest that a search found in this cell.", "The crystal comes out as a metal with its U, which suits insulators: a U favours moments, and an order of charges or orbitals that would open a gap can be missed."]}}